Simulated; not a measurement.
{"formula": "Ca2CuScO3Se", "space_group": "P4/nmm", "property": "spin–orbit splittings at the band edges", "method": {"name": "r²SCAN with spin–orbit coupling", "program": "dft", "known_error": "In our tests on 11 semiconductors with no atom heavier than tellurium, r²SCAN's split-off energies were typically 5% under the measured ones (in Carrier and Wei, arXiv:cond-mat/0403409), while its gaps are usually too narrow, and its spin splittings have had only one test against measurement (Sakano et al., arXiv:1205.3005)."}, "notes": ["The bands, and so the gap, were made self-consistent with spin–orbit coupling, with no atom moved.", "The crystal has an inversion, which with time reversal keeps every level twofold, so no band's spins are split.", "The remaining notes are on the crystal's structure and ground state.", "r²SCAN puts Cu's and Ag's filled d levels too high, so such a compound's gap is typically 0.8 to 1.5 eV too narrow, and can close."], "structure": {"origin_choice": 2, "cell": {"a": 3.996, "c": 15.088}, "sites": [["Ca", "2c", 0.25, 0.25, 0.1944], ["Ca", "2c", 0.25, 0.25, 0.4166], ["Cu", "2a", 0.75, 0.25, 0], ["Sc", "2c", 0.25, 0.25, 0.6918], ["O", "2c", 0.25, 0.25, 0.5609], ["O", "4f", 0.75, 0.25, 0.2868], ["Se", "2c", 0.25, 0.25, 0.9002]], "relaxed_in": "r²SCAN", "starting_structure": "a calculated one from the Open Quantum Materials Database"}, "values": {"r²SCAN_gap_without_the_coupling_eV": 1.88, "r²SCAN_gap_with_the_coupling_eV": 1.84, "valence_top_at": "Γ", "conduction_bottom_at": "Γ", "valence_spin_splitting_meV": 0, "valence_spin_splitting_coefficient_α_eV_Å": 0, "conduction_spin_splitting_meV": 0, "conduction_spin_splitting_coefficient_α_eV_Å": 0}, "ground_state": {"method": "r²SCAN", "program": "dft", "energy_above_hull_meV_per_atom": 87, "magnetic_order": "none"}, "notes_on_the_results": {"notes": ["Without the coupling, neither edge is a threefold level that lies clear of the other bands, so no split-off energy is given."]}, "run_times": {"this_property": ["r²SCAN+SOC single point with band energies (16 atoms, 36 k-points, with a search for the band edges over many further k-points): 22 s on 16 vCPUs (AMD EPYC)."]}}